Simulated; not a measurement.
{"formula": "VO2", "space_group": "P2_1/c", "property": "refractive index and optical absorption", "method": {"name": "r²SCAN+U by independent particles, moved to HSE06's gap, without excitons, local fields, phonons or spin–orbit coupling", "program": "dft", "known_error": "We have no test on magnets, and in our tests on 54 other crystals with direct gaps over 1.2 eV, it missed the refractive index measured below the gap by 3% on average."}, "notes": ["HSE06 can hold up moments and open a false gap in a compound that is really a metal, as many with one d electron or a mixed valence are.", "The onsets share the error of HSE06's gap. In our tests on seven magnetic oxides of Ti or V, HSE06's gap was 0.9 to 2.2 eV wider than the measured one.", "Coordinates of k are in the reciprocal axes of the conventional cell.", "The remaining notes are on the crystal's structure and ground state.", "A crystal with this formula and space group has been made, but this one began from another, predicted structure, and needn't have the same arrangement of atoms.", "r²SCAN+U can choose the wrong magnetic order, or give one to a crystal that really has none.", "A U can give moments to a compound with one d electron that really has none, as it does the metal SrVO₃, and VO₂, whose ions really pair."], "caution": "Some of these results are doubtful; see the notes after them.", "values": {"refractive_index_at_long_wavelengths": 2.72, "electronic_permittivity": 7.38, "refractive_index_at_589_nm": 3.33, "refractive_index_at_589_nm_by_polarisation": {"at 31° from a": 2.99, "along b": 3.26, "at 31° from c": 3.69}, "birefringence_at_long_wavelengths": 0.319, "birefringence_at_589_nm": 0.702, "abbe_number": null, "onset_of_direct_absorption_at_1_per_μm_eV": 2.11, "onset_above_band_gap_eV": 0.22, "onset_of_direct_absorption_at_10_per_μm_eV": 2.31, "direct_absorption_at_589_nm_per_μm": 0.94, "efficiency_of_an_ideal_solar_cell_0.5_μm_thick_by_direct_absorption_percent": 19.4}, "measured": ["Measured on VO2 (semiconducting (low-temperature), P21/c): electronic permittivity 9.7 (in the basal plane, 298 K, perpendicular to c axis of the rutile cell, infrared oscillator fit).", "Measured on VO2 (monoclinic, P21/c): electronic permittivity 10 (along perpendicular to a, semiconducting phase, below the metal-semiconductor transition, infrared lattice modes).", "Measured on VO2 (phase not stated): refractive index 2.03 (at 1550 nm, metallic phase, above transition).", "Measured on VO2 (phase not stated): refractive index 3.24 (at 1550 nm, semiconducting (insulating) phase)."], "structure": {"cell": {"a": 5.386, "b": 5.062, "c": 9.061, "beta": 90.24}, "sites": [["V", "4e", 0.0936, 0.1467, 0.1247], ["V", "4e", 0.394, 0.6305, 0.1325], ["O", "4e", 0.1115, 0.0384, 0.7302], ["O", "4e", 0.1457, 0.6876, 0.5033], ["O", "4e", 0.3475, 0.1701, 0.5133], ["O", "4e", 0.389, 0.546, 0.7246]], "relaxed_in": "r²SCAN+U (U = 1 eV on V)", "starting_structure": "a calculated one from the Materials Project"}, "ground_state": {"method": "r²SCAN+U", "program": "dft", "energy_above_hull_meV_per_atom": 25, "magnetic_order": "ferromagnetic"}, "notes_on_the_results": {"notes": ["Every transition is moved up by 1.57 eV, which makes the least direct gap 1.92 eV, as in HSE06. The band gap in HSE06 is 1.89 eV, and without phonons nothing is absorbed between the two.", "The transition across r²SCAN+U's least direct gap, at a point near k = (0.5, 0.07, 0), is forbidden or nearly so: its Kane energy 2|p|²/m is under 0.01 eV. No transition at that point up to 3.0 eV higher has a mean Kane energy of 1 eV.", "Some polarisation reaches 1 per μm at 2.04 eV, and at 2.12 eV all of them do, a spread of 0.08 eV. The first polarisation lies at 32° from a and the last along b, 90° apart.", "Up to 9 eV, the mean ε₂, smoothed by 0.1 eV, has peaks of 7.8 at 3.1 eV and 7.6 at 5.8 eV.", "Light of 589 nm lies above the direct gap, so the index there is the real part of a complex one, which we haven't tested and which can change fast with the wavelength. The mean index rises by 0.1535 from 656 to 486 nm, for an Abbe number of 15.2, which doesn't count, since the crystal absorbs at or near those wavelengths.", "Sunlight (AM1.5G) offers 17.3 mA/cm² above the band gap of 1.89 eV, of which a film 500 nm thick on a mirror, with no reflection at its front, absorbs 13.3. With only the radiative loss of a perfect absorber with that gap, a film's efficiency would be 19.4%. That is as uncertain as the absorption near the edge.", "The shift exceeds the gap that it corrects, so the strength of the absorption near the edge is uncertain. Where that absorption is strong, the index is uncertain too, even at long wavelengths. In a magnet one shift for all transitions is crude, and those within an ion's own shell, which colour many such crystals, are missing.", "The remaining notes are on the crystal's structure and ground state.", "The crystal lies 25 meV per atom above another structure of this formula, one from our own calculations in space group P2_1/c too but with its atoms arranged differently.", "Another structure of this formula, a measured one (COD 3000344) in space group P2_1/c too but with its atoms arranged differently, lies 16 meV per atom below the crystal."]}, "run_times": {"this_property": ["HSE06 single point with band energies (24 atoms, 32 k-points, bands at 6 k-points, spin-polarised): 88 s on 16 vCPUs (AMD EPYC).", "r²SCAN+U single point with independent-particle optics (24 atoms, 160 k-points, 40-point k-mesh for the optics, 204 bands, k·p interpolation between the k-points, spin-polarised): 56 s on 16 vCPUs (AMD EPYC).", "r²SCAN+U single point with independent-particle optics (24 atoms, 160 k-points, 1 k-point for the optics, 68 empty bands, spin-polarised): 52 s on 16 vCPUs (AMD EPYC).", "Together these used 52 vCPU-minutes."]}}